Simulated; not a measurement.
{"formula": "CuRuO4", "space_group": "P2_1/c", "property": "magnetic ground state among collinear orders", "method": {"name": "r²SCAN+U (U = 3 eV on Cu)", "program": "dft", "known_error": "It can choose the wrong order, or give one to a crystal that really has none, and on three antiferromagnets of divalent Cu in our tests, r²SCAN with a U made the strongest coupling 1.3 to 1.9 times the measured one. Its competing phases and elements may have used one too. Put on one zero, their energies agreed within 0.13 meV per atom in nine of ten, but about one magnetic run in fifty ended in another state."}, "notes": ["The moments are spins alone, and a site's is that within a sphere whose radius is about 0.4 of its atom's shortest bond. That holds only a third to three quarters of a 4d or 5d ion's spin.", "A label such as O1 counts that element's sites, in the structure's order.", "The polarisation is averaged over about 0.1 eV."], "caution": "Some of these results are doubtful; see the notes after them.", "structure": {"cell": {"a": 5.317, "b": 4.486, "c": 5.532, "beta": 109.03}, "sites": [["Cu", "2a", 0, 0, 0], ["Ru", "2d", 0.5, 0, 0.5], ["O", "4e", 0.1816, 0.1974, 0.3943], ["O", "4e", 0.3503, 0.7171, 0.6776]], "relaxed_in": "r²SCAN+U (U = 3 eV on Cu)", "starting_structure": "a calculated one from the Alexandria database"}, "values": {"magnetic_order": "ferrimagnetic", "kind_of_order_is_decided_in_this_method": false, "net_moment_μB_per_formula_unit": 0.69, "magnetisation_T": 0.13, "site_moments_μB": {"Cu": -0.53, "Ru": 0.67, "O1": 0.07, "O2": 0.04}, "spin_polarisation_at_fermi_level_percent": 49, "list_of_orders": [{"order": "the ground state's order (spins opposed in all of the Cu–Ru pairs at 3.15 Å, all at 3.48 Å, none of the Ru–Ru pairs at 3.56 Å and all of the Cu–Ru pairs at 4.42 Å)", "energy_meV_per_magnetic_atom": 0}, {"order": "spins opposed in half of the Cu–Ru pairs at 3.15 Å, all at 3.48 Å, half of the Ru–Ru pairs at 3.56 Å and half of the Cu–Ru pairs at 4.42 Å", "energy_meV_per_magnetic_atom": 9.2}, {"order": "spins opposed in none of the Cu–Ru pairs at 3.15 Å, all at 3.48 Å, all of the Ru–Ru pairs at 3.56 Å and none of the Cu–Ru pairs at 4.42 Å", "energy_meV_per_magnetic_atom": 11.3}]}, "ground_state": {"method": "r²SCAN+U", "program": "dft", "energy_above_hull_meV_per_atom": 46}, "notes_on_the_results": {"notes": ["By their coarse meshes of k-points, the list's energies can be several meV off.", "The magnetic order is undecided, since the lowest states are too close to rank with confidence. One of them has opposed spins and no net moment, and the values are for another. Spins are opposed in all of the Cu–Ru pairs at 3.15 Å and in all at 3.48 Å. The pairs that O bridges at over 140° are Cu–O–Ru at 3.48 Å (140°), all opposed.", "This is the lowest state found from 21 collinear starts. The list's distances and energies, per Cu or Ru atom, are from rougher runs with fewer k-points, on the structure relaxed from parallel spins. Some spins of a parallel start turned over by themselves, so there is no relaxed parallel state to compare with. The list leaves out further states, from +28 up.", "The electrons with a U may settle in several states, and this is the lowest that a search found in this cell. A run that starts from free atoms' orbitals, with high parallel spins, ends instead in another metallic state. That lies 12 meV per atom above the lowest state that a search of the orbitals finds, with both on a starting guess that a learned potential had relaxed and DFT hadn't.", "The crystal comes out as a metal with its U, which suits insulators: a U favours moments, and an order of charges or orbitals that would open a gap can be missed.", "The ground state leaves out spin–orbit coupling, which is strong on Ru, and can change or remove the moments, and with them the order and any gap."]}}